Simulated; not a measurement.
{"material": "Cu(111) on CaMoO₄(001) (scheelite structure)", "family": "metal films on oxides and halides", "design": {"metal": "Cu(111)", "substrate": "CaMoO4(001)"}, "interface": "Cu(111) on CaMoO₄(001) (scheelite structure)", "metal_structure": "fcc", "model": "A clean film on a clean face, at 0 K. It is strained to a common cell with at least six of its atoms to a layer, and never to a smaller one or a multiple of that, even where the two lattices match, so it usually meets the face at many different sites. The work of adhesion is the work to part them, or twice the metal's surface energy if that is less. The contact angle follows from it by the Young–Dupré equation.", "method": "r²SCAN+rVV10 with PAW at 450 eV, in the DFT code. The learned potential PET-MAD searched for the face's reconstruction and the film's placing, and DFT relaxed the lowest that it found, with the ceramic's lower half held and the film's outer layers rigid. There is no dipole correction. Each material's crystal and surface energy, and an insulator's band edges, were calculated once beforehand, and aren't among this design's timed runs.", "check_against_measurements": {"summary": "The work of adhesion was compared with published wetting, mostly read at second hand (Harding 1970, Ogino 1973, Li 1992, Gladkikh 2015, and others). Nearly all is of liquid drops, whose works were divided by 0.78, the median ratio of the liquids' measured tensions to the calculated surface energies. On 46 pairs, changes were 0.73 J/m² off, against 0.84 for predicting none, but changes of substrate alone were no better than predicting none, and Fe, Co and Ni on silica came out about 1 J/m² too low. So the least change is supported only for a change of metal. A single contact angle, fitted to all pairs, does better, at 0.60. Pairs that reacted in the laboratory were left out, though some are allowed here, such as Ti on MgO. The angle was not scored, and the height and the barrier are unchecked. Three pairs that were found later, on Y₂O₃ and BaTiO₃, were missed by 0.4 to 0.6 J/m², and leave those figures nearly as they are. Only 16 of the listed crystals were compared, so the rest are unchecked, as are films of Sb, Bi and compounds.", "properties": {"work of adhesion": {"bar": "missed, with an error in a change of 0.73 J/m² where at most 0.45 was allowed, and 73% of signs right where 80% were needed", "least_change_taken_as_resolved": "0.8 J/m²"}}, "failed": {"a work of adhesion's change between two substrates": "an error in a change of 0.68 J/m², against a bar of 0.45 and 0.60 for predicting no change"}}, "warnings": ["A barrier below about 1 eV may be no barrier at all, since r²SCAN's Fermi level stops near its own conduction edge, which lies up to 0.8 eV below HSE06's.", "There is no Hubbard U, and no spin unless the metal is a magnet, so electrons that pass to the oxide's cations are poorly described."], "work_of_adhesion_J_per_m2": 0.56, "work_to_part_J_per_m2": 0.56, "work_to_part_before_sides_relax_J_per_m2": 0.66, "work_to_part_by_PET_MAD_J_per_m2": 0.38, "given_back_as_sides_relax_J_per_m2": {"film": 0.04, "ceramic": 0.06}, "contact_angle_degrees": 134, "metal_surface_energy_J_per_m2": 1.85, "ceramic_surface_energy_mean_of_both_faces_J_per_m2": 0.72, "first_layer_above_highest_ceramic_atom_angstrom": 2.18, "first_layer_to_nearest_ceramic_atom": {"Cu–O": {"least_angstrom": 2.18, "mean_angstrom": 2.68, "film_atoms": 15, "film_atoms_near_the_least": 6, "near_means_within_angstrom": 0.35}, "Cu–Ca": {"least_angstrom": 3.23, "mean_angstrom": 3.74, "film_atoms": 15, "film_atoms_near_the_least": 4, "near_means_within_angstrom": 0.35}, "Cu–Mo": {"least_angstrom": 3.35, "mean_angstrom": 3.89, "film_atoms": 15, "film_atoms_near_the_least": 6, "near_means_within_angstrom": 0.35}}, "in_the_top_angstrom_of_a_cell_of_the_bare_face": "2 O and 1 Mo", "area_angstrom2": 81.2, "film_principal_strains": [0.0121, -0.0261], "angle_as_laid_between_film_shortest_in_plane_bond_and_face_shortest_repeat_degrees": 15.9, "k_mesh": [4, 3, 1], "electron_barrier_with_HSE06_edges_eV": 0.62, "ceramic_HSE06_gap_on_its_mesh_eV": 4.86, "barrier_range_over_the_middle_atoms_eV": 0.23, "barrier_definition": "The bulk's HSE06 conduction edge, lined up on the electrostatic potential at the slab's middle atoms, less the slab's r²SCAN+rVV10 Fermi level. The range is the span of those atoms' line-ups. That span is between single sites of a thin, relaxed slab, and isn't the mean's error. In 173 test designs the innermost atoms alone moved the mean by at most about 0.25 eV.", "bulk_HSE06_and_r2SCAN_edges_seconds_on_16_CPUs": 61, "crystals": ["CaMoO₄ is indexed in I41/a, with a = 5.202 Å, c = 11.306 Å, as DFT relaxed it. It started from the Crystallography Open Database's entry 1570754, which PET-MAD relaxed first."], "structure_relaxed_by_PET_MAD": {"cell_angstrom": [[5.202, 5.202, 0.0], [-10.404, 5.202, 0.0], [0.0, 0.0, 29.742]], "elements": ["O", "O", "O", "O", "O", "O", "Ca", "Ca", "Ca", "Mo", "Mo", "Mo", "O", "O", "O", "O", "O", "O", "O", "O", "O", "O", "O", "O", "Ca", "Ca", "Ca", "Mo", "Mo", "Mo", "O", "O", "O", "O", "O", "O", "O", "O", "O", "O", "O", "O", "Ca", "Ca", "Ca", "Mo", "Mo", "Mo", "O", "O", "O", "O", "O", "O", "O", "O", "O", "O", "O", "O", "Ca", "Ca", "Ca", "Mo", "Mo", "Mo", "O", "O", "O", "O", "O", "O", "Cu", "Cu", "Cu", "Cu", "Cu", "Cu", "Cu", "Cu", "Cu", "Cu", "Cu", "Cu", "Cu", "Cu", "Cu", "Cu", "Cu", "Cu", "Cu", "Cu", "Cu", "Cu", "Cu", "Cu", "Cu", "Cu", "Cu", "Cu", "Cu", "Cu", "Cu", "Cu", "Cu", "Cu", "Cu", "Cu", "Cu", "Cu", "Cu", "Cu", "Cu", "Cu", "Cu", "Cu", "Cu", "Cu", "Cu", "Cu", "Cu", "Cu", "Cu", "Cu", "Cu", "Cu", "Cu", "Cu", "Cu", "Cu", "Cu", "Cu"], "positions_angstrom": [[-4.335, 8.962, 5.501], [0.867, 3.76, 5.501], [-4.335, 3.76, 5.501], [-0.864, 6.645, 5.5], [-6.066, 6.645, 5.5], [-0.864, 1.443, 5.5], [-2.6, 5.202, 6.517], [-7.802, 5.202, 6.517], [2.602, 5.202, 6.517], [-5.2, 7.803, 6.484], [0.002, 2.601, 6.484], [-5.2, 2.601, 6.484], [-6.492, 3.489, 7.385], [-6.492, 8.691, 7.385], [-1.29, 3.489, 7.385], [-3.909, 6.914, 7.385], [1.293, 1.712, 7.385], [1.293, 6.914, 7.385], [-3.95, 9.563, 8.304], [1.252, 4.361, 8.304], [-3.95, 4.361, 8.304], [-1.25, 6.042, 8.304], [-6.452, 6.042, 8.304], [-1.25, 0.84, 8.304], [-2.6, 7.803, 9.239], [-7.802, 7.803, 9.239], [-2.6, 2.601, 9.239], [-5.201, 5.202, 9.254], [-5.201, 10.404, 9.254], [0.001, 5.202, 9.254], [-5.996, 3.94, 10.218], [-5.996, 9.142, 10.218], [-0.794, 3.94, 10.218], [-4.408, 6.464, 10.218], [0.794, 1.262, 10.218], [0.794, 6.464, 10.218], [-1.798, 6.448, 11.216], [-7.002, 6.449, 11.192], [-1.793, 1.256, 11.177], [-3.409, 9.145, 11.173], [1.799, 3.953, 11.188], [-3.405, 3.953, 11.213], [-5.218, 7.794, 12.055], [0.014, 2.602, 12.055], [-0.002, 7.799, 12.075], [-2.601, 5.199, 12.17], [-7.808, 5.188, 12.131], [2.605, 5.21, 12.132], [-6.576, 4.337, 13.118], [3.82, 4.343, 13.121], [-1.368, 4.333, 13.146], [-3.836, 6.061, 13.148], [-9.025, 6.05, 13.121], [1.37, 6.059, 13.119], [-3.953, 8.658, 13.968], [1.267, 3.425, 14.055], [-3.884, 3.477, 14.063], [-1.324, 6.917, 14.069], [-6.467, 6.97, 14.062], [-1.255, 1.733, 13.97], [-5.284, 5.139, 14.93], [-5.204, 10.397, 14.887], [0.072, 5.246, 14.928], [-2.711, 7.731, 14.855], [-7.802, 7.801, 14.903], [-2.501, 2.658, 14.854], [-3.607, 6.588, 15.896], [-8.55, 6.551, 15.934], [1.946, 6.668, 15.933], [-7.164, 3.721, 15.938], [3.349, 3.852, 15.933], [-1.609, 3.801, 15.896], [-4.84, 9.213, 18.125], [-3.162, 10.998, 17.952], [-5.609, 11.589, 18.127], [-8.05, 12.22, 18.015], [-10.421, 12.997, 18.127], [-2.4, 8.57, 18.014], [-1.336, 12.625, 18.143], [-3.906, 13.362, 18.132], [-6.316, 14.025, 17.936], [-8.724, 14.726, 18.115], [-0.66, 10.255, 18.154], [-7.288, 9.793, 17.959], [-9.776, 10.529, 18.155], [-6.926, 16.472, 18.122], [1.073, 11.971, 17.934], [-3.848, 8.154, 20.083], [-2.159, 9.929, 20.099], [-4.548, 10.614, 20.132], [-7.018, 11.273, 20.094], [-9.426, 11.975, 20.151], [-11.866, 12.696, 20.126], [-0.376, 11.653, 20.149], [-2.826, 12.331, 20.122], [-5.288, 13.037, 20.126], [-7.684, 13.686, 20.082], [-10.115, 14.404, 20.166], [-6.297, 8.881, 20.135], [-3.506, 14.747, 20.13], [-5.979, 15.43, 20.141], [-8.389, 16.148, 20.117], [-2.866, 7.159, 22.186], [-1.132, 8.893, 22.186], [-3.56, 9.586, 22.186], [-5.988, 10.28, 22.186], [-8.415, 10.974, 22.186], [-10.843, 11.667, 22.186], [0.602, 10.627, 22.186], [-1.826, 11.32, 22.186], [-4.254, 12.014, 22.186], [-6.681, 12.708, 22.186], [-9.109, 13.401, 22.186], [-0.092, 13.054, 22.186], [-2.52, 13.748, 22.186], [-4.947, 14.442, 22.186], [-7.375, 15.135, 22.186], [-4.947, 9.24, 24.242], [-3.213, 10.974, 24.242], [-5.641, 11.667, 24.242], [-8.068, 12.361, 24.242], [-10.496, 13.054, 24.242], [-2.52, 8.546, 24.242], [-1.479, 12.708, 24.242], [-3.907, 13.401, 24.242], [-6.334, 14.095, 24.242], [-8.762, 14.788, 24.242], [-0.786, 10.28, 24.242], [-7.375, 9.933, 24.242], [-9.802, 10.627, 24.242], [-7.028, 16.522, 24.242], [0.948, 12.014, 24.242]]}, "structure_relaxed_by_DFT": {"cell_angstrom": [[5.202, 5.202, 0.0], [-10.404, 5.202, 0.0], [0.0, 0.0, 29.742]], "elements": ["O", "O", "O", "O", "O", "O", "Ca", "Ca", "Ca", "Mo", "Mo", "Mo", "O", "O", "O", "O", "O", "O", "O", "O", "O", "O", "O", "O", "Ca", "Ca", "Ca", "Mo", "Mo", "Mo", "O", "O", "O", "O", "O", "O", "O", "O", "O", "O", "O", "O", "Ca", "Ca", "Ca", "Mo", "Mo", "Mo", "O", "O", "O", "O", "O", "O", "O", "O", "O", "O", "O", "O", "Ca", "Ca", "Ca", "Mo", "Mo", "Mo", "O", "O", "O", "O", "O", "O", "Cu", "Cu", "Cu", "Cu", "Cu", "Cu", "Cu", "Cu", "Cu", "Cu", "Cu", "Cu", "Cu", "Cu", "Cu", "Cu", "Cu", "Cu", "Cu", "Cu", "Cu", "Cu", "Cu", "Cu", "Cu", "Cu", "Cu", "Cu", "Cu", "Cu", "Cu", "Cu", "Cu", "Cu", "Cu", "Cu", "Cu", "Cu", "Cu", "Cu", "Cu", "Cu", "Cu", "Cu", "Cu", "Cu", "Cu", "Cu", "Cu", "Cu", "Cu", "Cu", "Cu", "Cu", "Cu", "Cu", "Cu", "Cu", "Cu", "Cu"], "positions_angstrom": [[-4.335, 8.962, 5.501], [0.867, 3.76, 5.501], [-4.335, 3.76, 5.501], [-0.864, 6.645, 5.5], [-6.066, 6.645, 5.5], [-0.864, 1.443, 5.5], [-2.6, 5.202, 6.517], [-7.802, 5.202, 6.517], [2.602, 5.202, 6.517], [-5.2, 7.803, 6.484], [0.002, 2.601, 6.484], [-5.2, 2.601, 6.484], [-6.492, 3.489, 7.385], [-6.492, 8.691, 7.385], [-1.29, 3.489, 7.385], [-3.909, 6.914, 7.385], [1.293, 1.712, 7.385], [1.293, 6.914, 7.385], [-3.95, 9.563, 8.304], [1.252, 4.361, 8.304], [-3.95, 4.361, 8.304], [-1.25, 6.042, 8.304], [-6.452, 6.042, 8.304], [-1.25, 0.84, 8.304], [-2.6, 7.803, 9.239], [-7.802, 7.803, 9.239], [-2.6, 2.601, 9.239], [-5.201, 5.202, 9.254], [-5.201, 10.404, 9.254], [0.001, 5.202, 9.254], [-5.996, 3.94, 10.218], [-5.996, 9.142, 10.218], [-0.794, 3.94, 10.218], [-4.408, 6.464, 10.218], [0.794, 1.262, 10.218], [0.794, 6.464, 10.218], [-1.795, 6.429, 11.144], [-7.004, 6.43, 11.127], [-1.795, 1.237, 11.122], [-3.41, 9.164, 11.118], [1.798, 3.969, 11.129], [-3.41, 3.971, 11.143], [-5.218, 7.796, 12.08], [0.01, 2.604, 12.083], [-0.003, 7.8, 12.108], [-2.603, 5.2, 12.131], [-7.81, 5.192, 12.107], [2.602, 5.208, 12.11], [-6.579, 4.327, 13.068], [3.821, 4.335, 13.073], [-1.375, 4.317, 13.084], [-3.832, 6.082, 13.085], [-9.03, 6.065, 13.07], [1.369, 6.07, 13.071], [-3.954, 8.69, 13.888], [1.274, 3.478, 13.943], [-3.897, 3.513, 13.946], [-1.315, 6.885, 13.952], [-6.484, 6.917, 13.933], [-1.257, 1.708, 13.898], [-5.282, 5.144, 14.916], [-5.204, 10.401, 14.901], [0.067, 5.25, 14.92], [-2.704, 7.722, 14.755], [-7.805, 7.797, 14.784], [-2.515, 2.672, 14.757], [-3.585, 6.593, 15.805], [-8.582, 6.6, 15.834], [1.91, 6.725, 15.851], [-7.138, 3.672, 15.851], [3.384, 3.784, 15.837], [-1.643, 3.808, 15.808], [-4.856, 9.211, 18.076], [-3.163, 10.976, 17.952], [-5.603, 11.593, 18.076], [-8.047, 12.236, 17.982], [-10.432, 13.0, 18.065], [-2.417, 8.554, 17.983], [-1.357, 12.635, 18.091], [-3.898, 13.362, 18.077], [-6.305, 14.03, 17.912], [-8.727, 14.728, 18.074], [-0.678, 10.253, 18.092], [-7.303, 9.82, 17.962], [-9.778, 10.539, 18.095], [-6.942, 16.469, 18.085], [1.045, 11.968, 17.913], [-3.85, 8.162, 20.044], [-2.147, 9.926, 20.063], [-4.549, 10.614, 20.09], [-7.014, 11.282, 20.06], [-9.425, 11.978, 20.096], [-11.859, 12.695, 20.082], [-0.376, 11.652, 20.095], [-2.826, 12.337, 20.071], [-5.28, 13.035, 20.079], [-7.686, 13.699, 20.039], [-10.116, 14.406, 20.111], [-6.293, 8.878, 20.093], [-3.51, 14.754, 20.083], [-5.971, 15.433, 20.098], [-8.383, 16.15, 20.076], [-2.855, 7.161, 22.132], [-1.121, 8.895, 22.132], [-3.549, 9.588, 22.132], [-5.976, 10.282, 22.132], [-8.404, 10.976, 22.132], [-10.832, 11.669, 22.132], [0.613, 10.629, 22.132], [-1.815, 11.322, 22.132], [-4.242, 12.016, 22.132], [-6.67, 12.71, 22.132], [-9.098, 13.403, 22.132], [-0.081, 13.056, 22.132], [-2.508, 13.75, 22.132], [-4.936, 14.444, 22.132], [-7.364, 15.137, 22.132], [-4.936, 9.242, 24.188], [-3.202, 10.976, 24.188], [-5.629, 11.669, 24.188], [-8.057, 12.363, 24.188], [-10.485, 13.056, 24.188], [-2.508, 8.548, 24.188], [-1.468, 12.71, 24.188], [-3.895, 13.403, 24.188], [-6.323, 14.097, 24.188], [-8.751, 14.79, 24.188], [-0.774, 10.282, 24.188], [-7.363, 9.935, 24.188], [-9.791, 10.629, 24.188], [-7.017, 16.524, 24.188], [0.96, 12.016, 24.188]]}, "run_times": ["search of a film's placings with PET-MAD (132 atoms): 168 s on 16 vCPUs (AMD EPYC).", "r²SCAN+rVV10 relaxation of a slab, 5 runs (60 to 132 atoms): 67 to 894 s each on 16 vCPUs (AMD EPYC, Intel Xeon).", "r²SCAN+rVV10 levels of a slab (132 atoms): 161 s on 16 vCPUs (AMD EPYC)."]}